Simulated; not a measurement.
{"formula": "SrCo4Ga8", "space_group": "I4/mmm", "property": "plasma frequency and Fermi velocity", "method": {"name": "r²SCAN", "program": "The DFT code and BoltzTraP2 26.3.1", "known_error": "In our tests on 28 metals, its plasma frequencies missed the measured ones by 13% in the median and were mostly too high, most of all in the magnets Fe and FeSn, at 1.7 and 2.6 times the measured."}, "notes": ["BoltzTraP2 interpolated the bands from 265 irreducible k-points. The sums over the Fermi surface are at 300 K, without spin–orbit coupling. The plasma frequency is Drude's, unscreened. All electrons are taken to have one mean free path λ, which isn't calculated. Correlations that make electrons heavier are left out.", "These are the figures of the magnetic order that is given, and can change much with that order.", "The remaining notes are on the crystal's structure and ground state.", "r²SCAN puts the magnetic metals Cr, Fe and Co too low in energy beside many of their compounds, so one that has been made can seem unstable, most of all where that element is among its competing phases.", "r²SCAN can give a metal moments that are too large, or that the real one lacks, and can choose the wrong order."], "caution": "The crystal's structure or ground state is in some doubt; see the notes after the results.", "values": {"plasma_frequency_eV": 3.86, "rms_fermi_velocity_1e5_m_per_s": 4.59, "resistivity_times_mean_free_path_1e-16_ohm_m2": 18.1, "lowest_plasma_frequency_eV": 3.65, "highest_plasma_frequency_eV": 3.97, "resistivity_times_mean_free_path_along_best_axis_1e-16_ohm_m2": 17.9, "resistivity_times_mean_free_path_along_worst_axis_1e-16_ohm_m2": 18.6, "spin_polarisation_of_current_percent": 66}, "structure": {"cell": {"a": 8.776, "c": 5.046}, "sites": [["Sr", "2a", 0, 0, 0], ["Co", "8f", 0.25, 0.25, 0.25], ["Ga", "8i", 0.3447, 0, 0], ["Ga", "8j", 0.2648, 0.5, 0]], "relaxed_in": "r²SCAN", "starting_structure": "a calculated one from the Alexandria database"}, "ground_state": {"method": "r²SCAN", "program": "dft", "energy_above_hull_meV_per_atom": 96, "magnetic_order": "ferromagnetic", "kind_of_order_is_decided_in_this_method": false}, "notes_on_the_results": {"notes": ["The plasma frequency is 3.97 eV in the ab plane and 3.65 along c, with a root mean square of 3.86.", "The resistivity times λ is 17.9 × 10⁻¹⁶ Ω m² in the ab plane and 18.6 along c, with a harmonic mean of 18.1.", "The mean plasma frequency is 3.52 eV for the majority spin and 1.59 eV for the minority spin, which add in squares. In these sums the two spins have 0.15 and 0.25 states per eV and atom, with root-mean-square velocities of 6.80 and 2.40 × 10⁵ m/s. With one relaxation time, the current's spin polarisation is 66%, in favour of the majority spin.", "The remaining notes are on the crystal's structure and ground state.", "The magnetic order is undecided, since the lowest states are too close to rank with confidence."]}, "run_times": {"this_property": ["r²SCAN single point with band energies, 5 runs (13 atoms, 500 k-points, spin-polarised): from 22 s (bands at 51 k-points) to 66 s (bands at 320 k-points) on 16 vCPUs, summing to 3.1 min.", "BoltzTraP2, band interpolation and Boltzmann transport, 3 runs (13 atoms): from 11 s (13 bands, 51 irreducible k-points) to 15 s (12 bands, 265 irreducible k-points) on 4 vCPUs (Intel Xeon), summing to 38 s.", "Together these used 53 vCPU-minutes."]}}